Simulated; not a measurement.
{"formula": "KGdP4O12", "space_group": "C2/c", "property": "phonon spectrum", "method": {"name": "harmonic phonons by finite displacements in r²SCAN", "program": "The DFT code for the forces and phonopy 4.13 for the interpolation, with our own scripts for the force constants and sums", "known_error": "In our tests of r²SCAN on magnetic insulators, mostly with a U, the highest optical frequency at Γ, without any longitudinal shift, was typically 1% from the measured one and at worst 35% (17 crystals), and the entropy, which lacks the spins' part, up to 22% too low (4)."}, "notes": ["The force constants are from frozen waves at 6 distinct wavevectors, on a superlattice that is at least 14 Å across.", "The LO–TO splitting is from Born charges and ε∞ found by perturbation theory with PBEsol, on the crystal as relaxed in PBEsol, so the longitudinal modes and the highest frequency are less sure than the rest.", "The sums over the modes are given whether or not the crystal survives to each temperature, and leave out anharmonicity, thermal expansion and the spins' part.", "An instability between the calculated wavevectors could be missed, as could a weak one to a uniform strain.", "The Debye temperature is that of a Debye spectrum with the same mean frequency, and can lie far from the usual one, which rests on the sound waves.", "The dispersion's lines are in the reciprocal axes of the conventional cell, and run from Γ up to the wave that doubles the primitive cell. A point with * is interpolated, which is least sure for the lowest branches, and can make a real mode imaginary. At ζ = 0 the longitudinal modes have their shift for that direction. Only the lowest and the highest modes are listed, and … stands for the rest.", "Wavevectors q are in the reciprocal axes of the conventional cell. After ≡ comes the shortest equivalent one.", "The remaining notes are on the crystal's structure and ground state.", "The gap in r²SCAN is typically 20 to 30% too narrow, by our tests.", "r²SCAN can choose the wrong magnetic order, or give one to a crystal that really has none."], "caution": "Some of these results are doubtful; see the notes after them.", "values": {"has_imaginary_modes": null, "highest_frequency_cm-1": 1352, "optical_frequencies_at_gamma_cm-1": [11, 41, 82, 88, 90, 91, 96, 106, 112, 115, 119, 132, 132, 134, 140, 151, 153, 155, 156, 157, 163, 166, 171, 175, 176, 182, 187, 197, 200, 214, 215, 230, 230, 237, 247, 256, 261, 309, 310, 313, 318, 321, 325, 336, 339, 343, 348, 357, 365, 388, 392, 398, 399, 456, 458, 463, 464, 469, 470, 474, 476, 492, 494, 495, 498, 533, 537, 546, 547, 572, 573, 576, 579, 674, 677, 691, 701, 724, 744, 793, 810, 912, 912, 986, 994, 1009, 1014, 1053, 1060, 1072, 1078, 1111, 1113, 1119, 1123, 1155, 1180, 1221, 1228, 1235, 1246, 1246, 1261, 1268, 1352], "frequencies_at_zone_boundary_cm-1": {"q = (0, 0, 1/2)": [22, 22, 52, 52, 59, 59, 78, 78, 100, 100, 115, 115, 117, 117, 121, 121, 139, 139, 150, 150, 153, 153, 162, 162, 172, 172, 180, 180, 189, 189, 204, 204, 215, 215, 232, 232, 245, 245, 260, 260, 309, 309, 317, 317, 324, 324, 338, 338, 347, 347, 361, 361, 389, 389, 399, 399, 457, 457, 463, 463, 470, 470, 477, 477, 493, 493, 497, 497, 535, 535, 546, 546, 573, 573, 578, 578, 675, 675, 696, 696, 740, 740, 802, 802, 912, 912, 990, 990, 1012, 1012, 1057, 1057, 1075, 1075, 1112, 1112, 1122, 1122, 1168, 1168, 1228, 1228, 1242, 1242, 1258, 1258, 1350, 1350], "q = (1/2, 1/2, 1/2)": [33, 38, 58, 67, 67, 79, 93, 95, 103, 103, 113, 115, 121, 121, 125, 126, 133, 138, 140, 145, 146, 157, 161, 164, 165, 168, 173, 173, 179, 182, 183, 195, 205, 208, 217, 229, 242, 244, 262, 267, 304, 306, 315, 320, 330, 333, 338, 344, 344, 348, 351, 362, 397, 398, 402, 406, 438, 450, 459, 461, 468, 471, 486, 488, 488, 496, 504, 532, 540, 546, 547, 549, 578, 579, 582, 584, 661, 667, 695, 706, 736, 736, 801, 806, 912, 912, 989, 1014, 1044, 1045, 1054, 1064, 1071, 1082, 1113, 1115, 1126, 1130, 1166, 1169, 1220, 1228, 1234, 1254, 1258, 1260, 1305, 1323], "q = (1, 0, 1/2) ≡ (0, 1, 1/2)": [35, 35, 59, 59, 77, 77, 91, 91, 108, 108, 112, 112, 122, 122, 126, 126, 135, 135, 145, 145, 154, 154, 155, 155, 164, 164, 176, 176, 185, 185, 192, 192, 205, 205, 227, 227, 247, 247, 260, 260, 304, 304, 318, 318, 320, 320, 327, 327, 360, 360, 365, 365, 384, 384, 396, 396, 453, 453, 462, 462, 466, 466, 487, 487, 505, 505, 524, 524, 542, 542, 552, 552, 577, 577, 580, 580, 664, 664, 708, 708, 732, 732, 798, 798, 912, 912, 1008, 1008, 1036, 1036, 1063, 1063, 1085, 1085, 1113, 1113, 1124, 1124, 1167, 1167, 1229, 1229, 1249, 1249, 1258, 1258, 1309, 1309], "q = (1, 0, 0) ≡ (0, 1, 0)": [36, 38, 68, 78, 79, 82, 82, 85, 91, 102, 104, 110, 117, 121, 125, 129, 130, 139, 144, 148, 148, 149, 154, 163, 167, 171, 174, 175, 179, 190, 192, 197, 204, 212, 218, 240, 247, 250, 252, 258, 304, 308, 315, 318, 319, 320, 325, 331, 350, 358, 366, 370, 383, 386, 395, 398, 453, 454, 460, 465, 465, 467, 487, 487, 502, 508, 520, 527, 540, 546, 547, 558, 576, 579, 579, 580, 660, 669, 698, 719, 722, 742, 788, 806, 912, 912, 1005, 1006, 1021, 1062, 1065, 1065, 1078, 1106, 1107, 1116, 1119, 1129, 1158, 1175, 1221, 1227, 1238, 1245, 1261, 1267, 1291, 1321], "q = (1/2, 1/2, 0)": [37, 39, 62, 67, 73, 82, 84, 89, 98, 102, 113, 115, 118, 123, 124, 125, 134, 135, 141, 148, 150, 158, 158, 161, 164, 168, 169, 174, 177, 185, 186, 198, 206, 210, 218, 230, 239, 251, 260, 266, 307, 308, 314, 322, 330, 336, 336, 339, 342, 349, 353, 364, 396, 397, 402, 406, 439, 450, 459, 462, 468, 470, 486, 488, 489, 495, 504, 531, 541, 546, 547, 547, 577, 579, 582, 587, 660, 670, 692, 710, 725, 744, 793, 811, 912, 912, 988, 1015, 1031, 1044, 1060, 1067, 1070, 1076, 1111, 1114, 1127, 1143, 1157, 1175, 1228, 1231, 1244, 1247, 1264, 1265, 1281, 1331]}, "dispersion_cm-1": {"(ζ, 0, 0)": {"ζ = 0": [0, 0, 0, 34, 41, 82, 88, 90, 91, 98, 106, 112, 115, 119, 132, 132, 134, "…", 1246, 1260, 1268, 1278, 1352], "ζ = 1/2*": [36, 42, 60, 65, 75, 78, 91, 92, 94, 107, 109, 115, 115, 122, 123, "…", 1245, 1264, 1268, 1280, 1332], "ζ = 1": [36, 38, 68, 78, 79, 81, 82, 85, 91, 102, 104, 110, 117, 121, 125, "…", 1245, 1261, 1267, 1291, 1321]}, "(0, ζ, 0)": {"ζ = 0": [0, 0, 0, 11, 41, 82, 88, 90, 91, 96, 106, 112, 115, 119, 132, 134, 138, "…", 1246, 1261, 1265, 1268, 1352], "ζ = 1/2*": [22, 35, 44, 49, 53, 85, 87, 93, 100, 100, 107, 111, 115, 119, 129, 129, "…", 1245, 1261, 1267, 1276, 1339], "ζ = 1": [36, 38, 68, 78, 79, 81, 82, 85, 91, 102, 104, 110, 117, 121, 125, "…", 1245, 1261, 1267, 1291, 1321]}, "(0, 0, ζ)": {"ζ = 0": [0, 0, 0, 15, 41, 82, 88, 90, 91, 96, 106, 112, 115, 119, 132, 132, 134, "…", 1246, 1246, 1268, 1342, 1352], "ζ = 1/4*": [15, 21, 29, 43, 43, 70, 79, 90, 94, 103, 106, 115, 118, 120, 123, "…", 1245, 1250, 1265, 1345, 1352], "ζ = 1/2": [22, 22, 52, 52, 59, 59, 78, 78, 100, 100, 115, 115, 117, 117, 121, 121, 139, 139, 150, 150, 153, 153, 162, 162, 172, 172, 180, 180, 189, 189, "…", 1168, 1168, 1228, 1228, 1242, 1242, 1258, 1258, 1350, 1350]}}, "density_of_states": {"bin_width_cm-1": 100, "percent_of_modes": [8, 21, 7, 14, 10, 10, 3, 4, 1, 3, 7, 6, 6, 1]}, "mean_frequency_cm-1": 506, "mean_frequency_by_element_cm-1": {"K": 100, "Gd": 134, "P": 641, "O": 526}, "debye_temperature_of_the_mean_frequency_K": 971, "widest_gap_cm-1": 100, "branch_groups": [{"branches": 40, "range_cm-1": [0, 267], "kinetic_energy_percent": {"O": 56, "K": 15, "Gd": 15, "P": 14}}, {"branches": 12, "range_cm-1": [303, 374], "kinetic_energy_percent": {"O": 88, "P": 11}}, {"branches": 4, "range_cm-1": [383, 406], "kinetic_energy_percent": {"O": 83, "P": 16}}, {"branches": 16, "range_cm-1": [438, 558], "kinetic_energy_percent": {"O": 74, "P": 26}}, {"branches": 4, "range_cm-1": [571, 591], "kinetic_energy_percent": {"O": 74, "P": 25}}, {"branches": 2, "range_cm-1": [659, 677], "kinetic_energy_percent": {"O": 58, "P": 42}}, {"branches": 4, "range_cm-1": [691, 746], "kinetic_energy_percent": {"P": 54, "O": 45}}, {"branches": 2, "range_cm-1": [788, 811], "kinetic_energy_percent": {"P": 69, "O": 30}}, {"branches": 2, "range_cm-1": [911, 913], "kinetic_energy_percent": {"O": 88, "P": 12}}, {"branches": 12, "range_cm-1": [986, 1144], "kinetic_energy_percent": {"O": 80, "P": 20}}, {"branches": 2, "range_cm-1": [1155, 1180], "kinetic_energy_percent": {"O": 70, "P": 30}}, {"branches": 8, "range_cm-1": [1220, 1352], "kinetic_energy_percent": {"O": 55, "P": 45}}], "zero_point_energy_meV_per_atom": 94.1, "vibrational_free_energy_meV_per_atom": {"50 K": 94, "100 K": 92, "200 K": 83, "298 K": 68, "600 K": -9, "1000 K": -163}, "vibrational_entropy_J_per_K_mol_atoms": {"50 K": 1.7, "100 K": 5.1, "200 K": 11.9, "298 K": 17.7, "600 K": 30.8, "1000 K": 42.3}, "isochoric_heat_capacity_J_per_K_mol_atoms": {"50 K": 3.1, "100 K": 7.2, "200 K": 12.6, "298 K": 16.1, "600 K": 21.2, "1000 K": 23.4}, "isochoric_specific_heat_at_298_K_J_per_g_K": 0.564, "mean_on_site_force_constant_N_per_m": {"K": 30, "Gd": 215, "P": 1034, "O": 387}, "rms_displacement_along_one_axis_at_298_K_Å": null, "rms_displacement_along_one_axis_at_0_K_Å": null, "rms_displacement_by_axis_at_298_K_Å": null}, "structure": {"cell": {"a": 7.847, "b": 12.37, "c": 10.522, "beta": 110.78}, "sites": [["K", "4e", 0, 0.1837, 0.25], ["Gd", "4e", 0, 0.8805, 0.25], ["P", "8f", 0.0422, 0.3285, 0.9991], ["P", "8f", 0.2179, 0.4771, 0.4399], ["O", "8f", 0.0588, 0.2429, 0.5983], ["O", "8f", 0.0688, 0.428, 0.9125], ["O", "8f", 0.0948, 0.3722, 0.4293], ["O", "8f", 0.1491, 0.0126, 0.4184], ["O", "8f", 0.2117, 0.2989, 0.1138], ["O", "8f", 0.2196, 0.0264, 0.6771]], "relaxed_in": "r²SCAN", "starting_structure": "a measured one from the Crystallography Open Database"}, "ground_state": {"method": "r²SCAN", "program": "dft", "energy_above_hull_meV_per_atom": 0, "magnetic_order": "ferromagnetic", "kind_of_order_is_decided_in_this_method": false}, "notes_on_the_results": {"notes": ["The mode of 11 cm⁻¹ at Γ is within the calculation's noise of zero, and so might be imaginary.", "The optical frequencies at Γ are without the shift of the longitudinal modes, which takes none above the highest.", "The zone's boundary is listed only where a wave doubles the cell. The softest mode there has 67% of its kinetic energy on K and 18% on O. K moves furthest.", "A mode at Γ or on the zone's boundary is too soft, beside the calculation's noise, to be sure of its frequency or that it's real, so the displacements are unsettled and may be far off, and the sums at 50 to 200 K are less sure than the rest.", "The forces are those of its calculated ferromagnetic order at 0 K.", "The remaining notes are on the crystal's structure and ground state.", "The magnetic order is undecided, since the lowest states are too close to rank with confidence."]}, "run_times": {"this_property": ["r²SCAN single point, 247 runs (spin-polarised): from 13 s (36 atoms, 24 k-points) to 73 s (72 atoms, 12 k-points) on 16 vCPUs (AMD EPYC), summing to 2.9 h.", "PBEsol single point (36 atoms, 24 k-points, spin-polarised): 27 s on 4 vCPUs (AMD EPYC).", "PBEsol single point (36 atoms, 100 k-points, spin-polarised): 23 s on 16 vCPUs (AMD EPYC).", "PBEsol relaxation (36 atoms, 24 k-points, spin-polarised, 9 steps): 27 s on 16 vCPUs (AMD EPYC).", "PBEsol single point with band energies, 3 runs (36 atoms, 100 k-points, spin-polarised): from 22 s (bands at 10 k-points) to 39 s (bands at 39 k-points) on 16 vCPUs (AMD EPYC), summing to 99 s.", "PBEsol DFPT permittivity and Born charges with their ground state (36 atoms, 3×3×3 k-mesh, further k-points of its own for the field's response, spin-polarised): 77 s on 16 vCPUs (AMD EPYC).", "phonopy, phonon spectrum and thermal properties from given force constants (36 atoms): 12 s on 4 vCPUs (AMD EPYC).", "phonopy, phonon density of states from given force constants (36 atoms): 5 s on 4 vCPUs (AMD EPYC).", "phonopy, phonon dispersion from given force constants (36 atoms): 2 s on 4 vCPUs (AMD EPYC).", "Together these used 47 vCPU-hours."]}}